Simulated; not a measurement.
{"formula": "CrSbO5", "space_group": "C2/c", "property": "magnetic ordering temperature, exchange couplings and magnons", "method": {"name": "r²SCAN+U (U = 1 eV on Cr) fit to collinear orders' energies, with a classical Monte Carlo", "program": "The DFT code and UppASD 6.0.2", "known_error": "On oxides and fluorides with a U it was mostly too low, and came within a quarter of the measured ordering temperature for 7 of 9 in our first test but only 1 of 11 in a second, where it gave 0.1 to 2 times the measured one, and it was far too high for a ferromagnetic iodide."}, "notes": ["These values belong to the calculated collinear order, which may well not be the real one, and another order would have others.", "The couplings are from the energies of collinear orders, with the relaxed crystal held. 19 runs were made, in cells of up to 28 atoms. The k-meshes have 48 to 96 points.", "The Curie–Weiss temperature is much rougher than an ordering temperature, and can have the wrong sign where couplings compete.", "A coupling's neighbours are the number of such pairs that an atom of its first site has, on average.", "With the same couplings, quantum spins S would have mean-field and Curie–Weiss temperatures (S + 1)/S times as large as these classical ones.", "With a U the couplings and magnons may still be too strong. Classical spins order too low, which can hide that in the temperature.", "The values leave out spin–orbit coupling.", "The remaining notes are on the crystal's structure and ground state.", "r²SCAN+U can choose the wrong magnetic order, or give one to a crystal that really has none."], "caution": "Some of these results are doubtful; see the notes after them.", "values": {"neel_temperature_K": 20, "mean_field_temperature_K": 80, "curie_weiss_temperature_K": -85, "model_keeps_the_order": null, "magnon_bandwidth_meV": null, "mean_spins_with_what_they_induce_μB": {"Cr": 1.0}, "chief_couplings": [{"pair": "Cr–Cr", "distance_Å": 4.12, "neighbours": 2, "spins": "opposed", "J_meV": -9.9}, {"pair": "Cr–Cr", "distance_Å": 4.59, "neighbours": 2, "spins": "parallel", "J_meV": -0.28}, {"pair": "Cr–Cr", "distance_Å": 5.49, "neighbours": 4, "spins": "opposed", "J_meV": -0.49}, {"pair": "Cr–Cr", "distance_Å": 5.99, "neighbours": 2, "spins": "opposed", "J_meV": 0.26}, {"pair": "Cr–Cr", "distance_Å": 6.75, "neighbours": 2, "spins": "parallel", "J_meV": 0.11}, {"pair": "Cr–Cr", "distance_Å": 7.74, "neighbours": 2, "spins": "parallel", "J_meV": -0.18}]}, "structure": {"cell": {"a": 6.821, "b": 8.603, "c": 7.157, "beta": 112.81}, "sites": [["Cr", "4e", 0, 0.3328, 0.25], ["Sb", "4a", 0, 0, 0], ["O", "4e", 0, 0.9167, 0.25], ["O", "8f", 0.0971, 0.2103, 0.1213], ["O", "8f", 0.1915, 0.4429, 0.421]], "relaxed_in": "r²SCAN+U (U = 1 eV on Cr)", "starting_structure": "a calculated one from the Open Quantum Materials Database"}, "ground_state": {"method": "r²SCAN+U", "program": "dft", "energy_above_hull_meV_per_atom": 120, "magnetic_order": "antiferromagnetic"}, "notes_on_the_results": {"notes": ["They are fitted to E = −Σ J e·e over pairs of unit vectors, so a positive J favours parallel spins. There are 9 couplings, out to 7.9 Å, which take in those of longer bonds. Of the couplings, 3 are too small to tell from none, and taken as none. The fit has no separate term for one bond within that reach. The fit misses the energies by 0.12 meV per spin, where those energies span 21 meV per spin.", "All of one atom's couplings add up to: Cr +20.6 meV. In such a sum each counts as positive where it favours this order. In the model, parallel spins lie 21 meV per spin above this order, with the structure held.", "Cooled in UppASD, the model ends in a spiral or canted state, 0.03 meV per spin below this order. That gain is 0.3% of the cooled state's energy. In that state the Cr–Cr pairs at 5.49 Å that are opposed in this order have a mean cosine of −0.77, and the Cr–Cr pairs at 5.99 Å that are opposed in this order have a mean cosine of −0.15. The gain is under twice what the fit misses its own energies by, so it doesn't show which state is really lower.", "In a classical Monte Carlo (UppASD) the cooled state orders at 20 K, against 80 K in mean field. That state isn't the collinear order that was calculated, but is nearly level with it and has no net moment either, so its temperatures are taken for the crystal's.", "The remaining notes are on the crystal's structure and ground state.", "In our tests on oxides of tetravalent or pentavalent Cr, so narrow a gap in r²SCAN with a U was typically a quarter of HSE06's. So it may be several times too narrow, though the only one that we could set against measurement was too wide."]}, "run_times": {"this_property": ["r²SCAN+U single point, 17 runs (28 atoms, spin-polarised): from 14 s (60 k-points) to 37 s (64 k-points) on 16 vCPUs (AMD EPYC), summing to 7.2 min.", "r²SCAN+U single point, 2 runs (14 atoms, 96 k-points, spin-polarised): 27 to 44 s each on 4 vCPUs (AMD EPYC).", "UppASD, classical Heisenberg Monte Carlo temperature scan with the model's ground state (4 spins and 28 couplings per cell, supercells of some thousands of spins): 30 s on 16 vCPUs (AMD EPYC).", "Together these used 2.1 vCPU-hours."]}}